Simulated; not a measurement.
{"formula": "La2O2Te", "space_group": "I4/mmm", "property": "relaxed structure and ground state", "method": {"name": "rVV10", "program": "VASP 6.6.1", "in_general": "The crystal is relaxed with density functional theory in VASP, a plane-wave PAW code, using rVV10, a nonlocal van der Waals functional, with spin. DFT starts from a learned potential's guess (PET-MAD or PET-OMat) where that lies near the starting structure, and from the starting structure too where the guess goes far. A few collinear magnetic orders are tried wherever a moment survives, and the relaxation keeps the starting symmetry unless such an order lowers it. All this is at 0 K, for perfectly ordered crystals, without zero-point energy, spin–orbit coupling or a Hubbard U. VASP gives the energies, forces and stresses, and our own optimiser moves the atoms and the cell, with the stress corrected for the finite cutoff.", "caveats": ["Spin–orbit coupling, which is left out, may narrow this gap. In our tests on 257 tellurides, pooled over methods from PBE and r²SCAN to hybrids and G₀W₀, it took 0.2 eV off the gap in the median, and up to 0.6."]}, "structure": {"cell": {"a": 4.165, "c": 13.225}, "sites": [["La", "4e", 0, 0, 0.3413], ["O", "4d", 0, 0.5, 0.25], ["Te", "2a", 0, 0, 0]], "relaxed_in": "rVV10", "starting_structure": "a measured one from the Crystallography Open Database", "before_relaxation": {"space_group": "I4/mmm", "cell": {"a": 4.123, "c": 13.096}, "sites": [["La", "4e", 0, 0, 0.3417], ["O", "4d", 0, 0.5, 0.25], ["Te", "2a", 0, 0, 0]]}}, "values": {"volume_Å3_per_atom": 22.94, "density_g_per_cm3": 6.33, "formation_energy_eV_per_atom": -3.14, "band_gap_eV": 1.97, "least_direct_gap_eV": 2.11, "magnetic_order": "none"}, "measured": ["Measured at an unlisted temperature: a = 4.123 Å and c = 13.096 Å (Weber and Schleid, Zeitschrift für anorganische und allgemeine Chemie 625, 1833, 1999; COD 1522145). The relaxed volume is 3.0% larger. In the measured cell, the relaxed fractional coordinates put every atom within 0.01 Å of its measured place."], "notes_on_the_results": {"notes": ["Relaxed La₂O₂Te: space group I4/mmm, 5 atoms in the primitive cell, 22.94 Å³ per atom, 6.33 g/cm³", "Neighbours: La has 4 O at 2.41 Å and 4 Te at 3.62 Å [LaO₄Te₄ square antiprism]. O has 4 La at 2.41 Å. Te has 8 La at 3.62 Å. The shortest La–La distance is 3.81 Å.", "Formation energy: −3.140 eV per atom, from double hcp La (space group P6_3/mmc), O₂ molecules and trigonal Te (space group P3_121).", "Magnetism: no moments survive from a start with parallel spins.", "Band gap (rVV10): 1.97 eV, indirect, from a point near k = (0.29, 0, 0) to the zone-boundary point k = (0, 0, 1). The least direct gap is 2.11 eV, at Γ. Spin–orbit coupling, which is left out, may narrow this gap. In our tests on 257 tellurides, pooled over methods from PBE and r²SCAN to hybrids and G₀W₀, it took 0.2 eV off the gap in the median, and up to 0.6. Here k is in the reciprocal axes of the conventional cell."]}, "run_times": {"this_calculation": ["VASP, rVV10 single point, 2 runs (5 atoms): 36 s (36 k-points, spin-polarised, light settings) and 36 s (200 k-points) on 16 vCPUs.", "The learned potential PET-OMat, finite-difference Hessian to precondition DFT's relaxation (5 atoms): 18 s on 4 vCPUs (Intel Xeon).", "VASP, rVV10 relaxation (5 atoms, 36 k-points, 3 steps): 56 s on 16 vCPUs (Intel Xeon).", "VASP, rVV10 single point with band energies (5 atoms, 72 k-points, bands at 80 k-points): 67 s on 16 vCPUs (Intel Xeon).", "Together these used 53 vCPU-minutes."]}}